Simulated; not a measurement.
{"material": "ZrO2 with Ca on 6.25% of the cation sites and compensating vacancies on 3.12% of the O sites, as a (001) film at 0% biaxial strain", "series": ["ZrO2 with n Ca on cation sites and n anion vacancies, in a cell of 32 formula units, as a (001) film at 0% strain: the number n changes", "Fluorite oxides with 2 Ca on cation sites and 2 anion vacancies, in a cell of 32 formula units, as a (001) film at 0% strain: the host changes", "ZrO2 with 2 X on cation sites and 2 anion vacancies, in a cell of 32 formula units, as a (001) film at 0% strain: the element X changes", "ZrO2 with 2 Ca on cation sites and 2 anion vacancies, in a cell of 32 formula units, as a (001) film: the strain changes"], "method": "Plane-wave PAW DFT in our DFT code, with static nuclei, in a neutral periodic cell of 32 formula units, Zr30Ca2O62. Structures were searched with the learned potential PET-MAD, which also proposed the steps, and relaxed on r²SCAN+rVV10's forces at the k-point (¼, ¼, ¼). Values in r²SCAN, PBEsol and LDA are each relaxed again in that functional, on its own lattice, and HSE06's are single points on the r²SCAN+rVV10 structures. Energies, gaps and charges are taken on four k-points that include Γ, after a search for lower electronic states, which also tries spin in the main method, and in the others if the gap is narrow. A gap is between the last filled and the first empty level there, a defect's included. The smooth cutoff is centred at 570 eV, or 510 eV in HSE06. The film is a bulk cell with no surfaces, whose plane is held at this strain from the same composition's stress-free polar phase (positive is tensile). It can stretch and shear out of that plane. The polar phase's long axis is a, its polar and spacer layers alternate along b, and its polar axis is c. Space groups are those of the pure oxides. The starting state was tested for a plateau by relaxing its atoms further, towards 0.001 eV/Å, and then its cell if they moved, and any fall of over 0.5 meV per formula unit was kept. The reversed states and any minimum on a route weren't tested so. The cations are in one fixed quasi-random arrangement. Coordinations are Hoppe's effective ones, with their weighted bond lengths. The dopants' and vacancies' sites aren't searched again in the reversed state, so it can differ in energy. Uniform reversal is a climbing elastic band on which the rows of anions along c are held in step, as is the ions' net shift along a and b. The atoms are otherwise free. A barrier is its top over the starting state. That top wasn't tested for a second unstable direction, so a lower way may lie beside it. The polarisation is half the charge that a reversal moves along c, by Berry phases. Those phases, and the images' and the reversed state's energies, are at (¼, ¼, ¼). The steepest slope is the field along c at which the band's own path would run downhill throughout. Nothing is relaxed in a field, so it only estimates the intrinsic coercive field. Real films switch by nuclei and moving walls, at lower fields. The free path holds no atoms, and its barrier depends on the cell's size. It was searched with PET-MAD, on which its way between the saddles rests. The other methods have only the saddle that is highest in the main one.", "known_errors": ["The checks against measurements give mean differences, for r²SCAN+rVV10 unless another method is named. Our marks were set beforehand. A value's is in brackets, and changes between compositions or stresses have to be within 50% of their size, with 80% going the right way.", "The polarisation by the tetragonal route, against spontaneous ones inferred from Y-doped HfO2 films: 12% off on 3 values (mark 20%). This met our marks.", "That polarisation, against √3 times the remanent one of (111) HfO2 films with Ce, Y or Zr: 2.1 times as large on 5 values (mark 20%); the changes are 46% off; 2 of 2 go the right way. This missed our marks. A remanent value counts only the part of a film that is polar and switches.", "The steepest slope of a uniform reversal's energy against its polarisation, on the route where it's least, against the coercive fields along c of (111) HfO2 films with Ce, Y or Zr: 7.7 times as large on 5 values (mark 50%). This missed our marks. Films switch by nuclei and moving walls.", "Barriers have no measured values. Other dopants weren't checked, nor the effects of vacancies or strain.", "VASP's r²SCAN+rVV10 differs by 4% on 22 barriers (of 74 meV per formula unit on average).", "In undoped crystals, on 24 barriers (of 106 meV per formula unit on average), the differences from the RPA are 5% for r²SCAN+rVV10, 7% for r²SCAN, 5% for PBEsol, 9% for LDA and 12% for HSE06.", "The free path is searched twice, the second time harder, and the lower sound one is kept. ", "Our DFT code warns that the Berry phases' mesh is coarse, but 2×2×4 k-points changed 15 polarisations by 0.3% at most.", "Another quasi-random arrangement of the dopants changed 48 uniform barriers by 11% on average, and 37 meV per formula unit at most."], "doubts": ["Some of these results are doubtful; see the notes after them."], "starting_state": {"r²SCAN+rVV10": {"a_b_c_A": [5.221, 5.091, 5.136], "angles_deg": [89.2, 89.6, 90.0], "volume_per_cation_site_A3": 34.12, "by_element": {"Ca": {"coordination": 6.9, "bond_A": 2.374, "bader_charge_e": 1.6}, "Zr": {"coordination": 6.6, "bond_A": 2.144, "bader_charge_e": 2.69}, "O": {"coordination": 3.4, "bond_A": 2.151, "bader_charge_e": -1.35}}, "mean_anion_shifts_from_fluorite_A": {"tetragonal_along_a": 0.25, "polar_along_c": 0.18, "antipolar_along_c": 0.166}, "mean_stress_in_the_plane_GPa": 0.0}, "gap_eV": {"r²SCAN+rVV10": 4.22, "HSE06": 5.34}}, "uniform_reversal": {"by the tetragonal structure": {"motion": "The threefold oxygens go back through their fluorite sites, and the same layers end polar.", "no_band_to_a_reversed_state": "In r²SCAN+rVV10 the reversed state relaxed to a structure nearer to the tetragonal phase. It ended 0.25 Å rms from the pure tetragonal phase, with 2 atoms over 0.7 Å from its sites, and 14% of the way to the antipolar phase.", "r²SCAN+rVV10": {"tetragonal_minimum": "yes", "anions'_mean_travel_against_the_cations_A": 0.159, "effective_charge_of_an_anion_over_that_travel_e": -2.03, "images": {"charge_switched_uC_per_cm2": [0.0, 3.7, 8.2, 13.1, 18.5, 24.1, 29.3], "largest_force_left_eV_per_A": 0.03}}, "top": {"r²SCAN+rVV10": {"a_b_c_A": [5.221, 5.091, 5.123], "angles_deg": [89.7, 90.2, 90.0], "volume_per_cation_site_A3": 34.04, "by_element": {"Ca": {"coordination": 7.2, "bond_A": 2.368, "bader_charge_e": 1.6}, "Zr": {"coordination": 6.5, "bond_A": 2.144, "bader_charge_e": 2.69}, "O": {"coordination": 3.3, "bond_A": 2.152, "bader_charge_e": -1.35}}, "mean_anion_shifts_from_fluorite_A": {"tetragonal_along_a": 0.225, "polar_along_c": 0.103, "antipolar_along_c": 0.091}, "mean_stress_in_the_plane_GPa": 0.6}, "gap_eV": {"r²SCAN+rVV10": 4.32, "HSE06": 5.42}}}, "with the layers changing roles": {"motion": "The spacer layers turn polar as the polar ones turn into spacers. Halfway is the Pbcn structure, or the tetragonal one where the antipolar shift vanishes.", "no_band_to_a_reversed_state": "In r²SCAN+rVV10 the reversed state relaxed to a structure nearer to the tetragonal phase. It ended 0.21 Å rms from the pure tetragonal phase, with 0 atoms over 0.7 Å from its sites, and 16% of the way to the antipolar phase."}, "across the cation planes": {"motion": "The threefold oxygens go on through a plane of cations, by the Pbcm structure. That moves charge the opposite way to the other two routes.", "polarisation_uC_per_cm2": {"r²SCAN+rVV10": 78.0, "r²SCAN": 76.9, "PBEsol": 77.6}, "steepest_slope_as_a_field_there_and_back_MV_per_cm": {"r²SCAN+rVV10": [15.2, 19.5], "r²SCAN": [16.3, 19.9], "PBEsol": [15.9, 19.4]}, "r²SCAN+rVV10": {"anions'_mean_travel_against_the_cations_A": 0.872, "effective_charge_of_an_anion_over_that_travel_e": -1.97, "images": {"charge_switched_uC_per_cm2": [0.0, 8.7, 15.2, 23.0, 32.8, 45.3, 61.0, 79.9, 101.7, 119.0, 130.5, 139.2, 147.5, 156.0], "largest_force_left_eV_per_A": 0.08}}, "top": {"r²SCAN+rVV10": {"a_b_c_A": [5.221, 5.091, 5.043], "angles_deg": [91.0, 89.8, 90.0], "volume_per_cation_site_A3": 33.51, "by_element": {"Ca": {"coordination": 5.8, "bond_A": 2.325, "bader_charge_e": 1.59}, "Zr": {"coordination": 6.1, "bond_A": 2.124, "bader_charge_e": 2.67}, "O": {"coordination": 3.1, "bond_A": 2.12, "bader_charge_e": -1.34}}, "mean_anion_shifts_from_fluorite_A": {"tetragonal_along_a": 0.355, "polar_along_c": 0.613, "antipolar_along_c": 0.612}, "mean_stress_in_the_plane_GPa": -0.7}, "gap_eV": {"r²SCAN+rVV10": 3.72, "HSE06": 4.77}}}}, "r²SCAN+rVV10_structure_at_the_top_across_the_cation_planes": {"cell_A": [[10.441, 0.0, 0.0], [0.0, 10.182, 0.0], [0.036, -0.168, 10.085]], "fractional_positions": {"Ca": "0.0037 0.0082 0.9689; 0.2327 0.5059 0.2192", "Zr": "0.0201 0.0026 0.4754; 0.0006 0.2276 0.2275; 0.9872 0.2436 0.7213; 0.0171 0.5149 0.9619; 0.0124 0.5032 0.4633; 0.9946 0.7386 0.2284; 0.9906 0.7382 0.7081; 0.2383 0.0139 0.2248; 0.2319 0.0091 0.7249; 0.2616 0.2378 0.9793; 0.2693 0.2397 0.4776; 0.2358 0.5092 0.7227; 0.2659 0.7438 0.9719; 0.2680 0.7346 0.4770; 0.5131 0.0124 0.9679; 0.5191 0.0077 0.4730; 0.4799 0.2416 0.2245; 0.4837 0.2393 0.7255; 0.5120 0.5087 0.9729; 0.5165 0.5104 0.4502; 0.4811 0.7423 0.2169; 0.4821 0.7363 0.7191; 0.7353 0.0217 0.2090; 0.7386 0.0111 0.7291; 0.7614 0.2451 0.9606; 0.7647 0.2352 0.4836; 0.7339 0.5229 0.2162; 0.7378 0.5162 0.7321; 0.7595 0.7483 0.9729; 0.7601 0.7341 0.4801", "O": "0.1262 0.1442 0.0984; 0.1314 0.1480 0.3520; 0.1263 0.1463 0.5948; 0.1307 0.1621 0.8407; 0.9987 0.4205 0.2464; 0.1887 0.4179 0.4643; 0.0535 0.4323 0.7347; 0.1954 0.4260 0.9626; 0.1168 0.6623 0.0917; 0.1232 0.6555 0.3541; 0.1290 0.6377 0.5951; 0.1230 0.6611 0.8442; 0.0570 0.9274 0.2545; 0.2001 0.9211 0.4784; 0.0556 0.9238 0.7100; 0.1977 0.9217 0.9506; 0.3776 0.0948 0.0941; 0.3811 0.0966 0.3472; 0.3791 0.1001 0.5964; 0.3755 0.1079 0.8448; 0.2998 0.3039 0.2152; 0.4518 0.3279 0.4614; 0.3089 0.3292 0.6978; 0.4429 0.3267 0.9761; 0.3842 0.6100 0.0925; 0.3836 0.6137 0.3482; 0.3798 0.5933 0.5948; 0.3736 0.6036 0.8459; 0.3060 0.8319 0.2139; 0.4506 0.8256 0.4819; 0.3080 0.8234 0.7158; 0.4508 0.8289 0.9693; 0.6226 0.1573 0.0973; 0.6310 0.1502 0.3481; 0.6247 0.1493 0.6008; 0.6218 0.1494 0.8462; 0.5534 0.4320 0.2219; 0.7099 0.4192 0.4177; 0.5614 0.4219 0.7513; 0.7001 0.4307 0.0064; 0.6293 0.6582 0.0959; 0.6311 0.6593 0.3384; 0.6265 0.6316 0.5937; 0.6250 0.6522 0.8484; 0.5673 0.9229 0.2199; 0.7018 0.9207 0.4720; 0.5627 0.9182 0.7203; 0.7013 0.9415 0.9669; 0.8627 0.1453 0.1044; 0.8761 0.1139 0.3472; 0.8752 0.0963 0.5981; 0.8704 0.1172 0.8413; 0.9441 0.3242 0.5033; 0.7985 0.3317 0.7214; 0.9390 0.3394 0.9604; 0.8763 0.6134 0.0965; 0.8702 0.6235 0.3467; 0.8728 0.5983 0.5998; 0.8769 0.6159 0.8521; 0.8416 0.8557 0.1475; 0.9399 0.8227 0.4983; 0.8202 0.8338 0.7677"}}, "notes_on_the_results": {"doubts": ["In LDA the stress-free polar phase wasn't kept, so it has no film.", "The cell that is listed as the polar phase is strongly distorted, and lies 41% of the way to the tetragonal phase. The other energies count from it."]}, "run_times": ["tighter r²SCAN+rVV10 relaxations of the phases in our DFT code, 6 runs (94 atoms): 43 to 71 s each on 8 vCPUs (AMD EPYC 9755, Intel Xeon).", "one route's r²SCAN+rVV10 relaxations and elastic bands in our DFT code, with starts and steps from PET-MAD, 3 runs (94 atoms): 311 to 1,175 s each on 8 vCPUs (AMD EPYC 9755).", "a search for paths with PET-MAD, and its r²SCAN+rVV10 saddles in our DFT code, 2 runs (94 atoms): 1,146 to 1,295 s each on 16 vCPUs (AMD EPYC 9755).", "r²SCAN+rVV10 single points in our DFT code, with a search for lower electronic states and Bader charges (94 atoms): 1,446 s on 8 vCPUs (AMD EPYC 9755).", "the phases, bands and saddle relaxed again in r²SCAN, in our DFT code, with steps from PET-MAD (94 atoms): 826 s on 8 vCPUs (AMD EPYC 9755).", "tighter r²SCAN relaxations of the phases in our DFT code (94 atoms): 240 s on 8 vCPUs (AMD EPYC 9755).", "r²SCAN single points in our DFT code, with a search for lower electronic states (94 atoms): 520 s on 8 vCPUs (AMD EPYC 9755).", "the phases, bands and saddle relaxed again in PBEsol, in our DFT code, with steps from PET-MAD (94 atoms): 867 s on 8 vCPUs (AMD EPYC 9755).", "tighter PBEsol relaxations of the phases in our DFT code (94 atoms): 183 s on 8 vCPUs (AMD EPYC 9755).", "PBEsol single points in our DFT code, with a search for lower electronic states (94 atoms): 120 s on 8 vCPUs (AMD EPYC 9755).", "the phases, bands and saddle relaxed again in LDA, in our DFT code, with steps from PET-MAD (94 atoms): 130 s on 8 vCPUs (AMD EPYC 9755).", "HSE06 single points in our DFT code, with a search for lower electronic states (94 atoms): 53 s on one H100.", "r²SCAN+rVV10 single points in our DFT code, with a search for lower electronic states and Berry phases (94 atoms): 1,173 s on 8 vCPUs (AMD EPYC 9755).", "r²SCAN single points in our DFT code, with a search for lower electronic states and Berry phases (94 atoms): 693 s on 8 vCPUs (AMD EPYC 9755).", "PBEsol single points in our DFT code, with a search for lower electronic states and Berry phases (94 atoms): 201 s on 8 vCPUs (AMD EPYC 9755)."]}